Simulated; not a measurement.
{"fragment": "Sc(cyclo[CCHCHCHCH])(Me-amd)Cp", "formula": "ScC14H18N2", "abbreviations": {"Me-amd": "N,N'-dimethylacetamidinate, C4H9N2", "Cp": "cyclopentadienyl, C5H5"}, "face": "ScSi(010)", "about": "Part of a network of reactions for the thermal atomic layer deposition of ScSi on itself. The slab was cut from the crystal at rev-vdW-DF2's lattice (a = 3.975, b = 9.870, c = 3.658 Å), and is 7.6 Å thick, with its lowest 50% of atoms held and Sc and Si outermost. In rev-vdW-DF2 it had the lowest surface energy of 26 endings of 9 low-index faces that aren't polar, each in its smallest cell, at chemical potentials midway between those of the film's equilibria with its two neighbouring solids. In rev-vdW-DF2's tests of this slab with Cl, CO and an adatom, a finer k-mesh than the energies' moved an energy of adsorption by up to 0.01 eV (0.6%), a wider cell (where the site was the same) by 0.007 eV (0.3%), and more held layers by 0.02 eV (1.1%), where the percentages are of those energies' mean size. Its low work function can bring the program's warning of density in the vacuum, but 7.5 Å more vacuum moved the energies of HN(CH₃)₂, CH₃ and Br by at most 0.001 eV (0.1% of their binding).", "method": "Plane-wave PAW DFT. rev-vdW-DF2 made the structures and vibrations, from starts that learned potentials proposed, and r²SCAN+rVV10, optB88-vdW and RPBE are single points on those structures. optB88-vdW is close kin to rev-vdW-DF2, so their agreement shows little, and RPBE has no dispersion, so it binds large fragments too weakly. A star marks what is adsorbed. Each fragment is alone in its cell on a clean face, where a film that grows is crowded and rough. Energies are electronic, with no zero-point energy unless they say so. The slab is Sc44Si44, with its lowest 44 atoms held, in a cell of 1.60 nm² by 25 Å, with a dipole correction. Its k-mesh is 2×2 shifted for structures and 2×2 shifted for energies, which are extrapolated from a Gaussian smearing of 0.2 eV. Each energy had a search for lower electronic states. rev-vdW-DF2's also tested for a magnet, and the other methods have spin only where it found one. Free molecules and solids were relaxed in rev-vdW-DF2 too, in cells and meshes of their own, and each method has one cutoff for them and the slab. Atoms count as bonded within 1.22 times the sum of their covalent radii plus 0.1 Å, and hollows of different stacking aren't told apart. Wavenumbers are with the slab held still, so by the reduced mass the stretch of a bond to one of its atoms is too low, by up to about half where that atom is much the lighter.", "search": "The learned potential PET-MAD relaxed 112 starts, which were made by docking it at random sites. It then tried 96 changes to the lowest. Another learned potential relaxed 144 more starts. DFT relaxed 4 of the proposed structures.", "known_errors": ["Against 9 binding energies of H, O and small molecules on Ru, Rh and Ir, derived from measurements, the mean absolute error was 0.33 eV (29% of the mean size) in rev-vdW-DF2, 0.49 (43%) in r²SCAN+rVV10, 0.33 (29%) in optB88-vdW and 0.29 (25%) in RPBE. In rev-vdW-DF2, all of them were too strong. RPBE's error is mostly that of NH₃ and two alkanes, which it binds too weakly or not at all. In rev-vdW-DF2, 7 differences between them of over 0.2 eV (0.61 on average) were 25% off, and 100% had the right sign. So rev-vdW-DF2 missed our pass mark (0.2 eV and 25%, with differences under 50% off and 85% right in sign). Trends between faces are barely tested. No measured case had a halogen, a precursor or a large ligand, or was on Mo or a compound.", "In all 26 whole reactions that were checked against tabulated enthalpies (of metal halides, carbonyls and RuO₄), all four methods put the way from the gaseous precursor to the film too far uphill, by a mean 1.6 to 1.9 eV a molecule (47% to 57% of the mean size). Their spread doesn't show this error, and how it's shared among the steps is unknown.", "A random 75 early fragments were searched again, about three times as hard and from another seed. In rev-vdW-DF2 that found a state over 0.1 eV lower (3% of a mean formation energy) in 6 of them, by at most 0.8 eV. The larger ones among them had had about 50 to 65 starts on PET-MAD, where later ones have 112."], "first_starts_that_became_something_else_on_PET-MAD": {"Sc([CH]1[CH][CH][C]([CH]2[CH][CH][CH][CH]2)[CH]1)(Me-amd)*": 9, "Sc(cyclo[CCHCHCHCH])(Cp)* + Me-amd*": 7, "Sc(Me-amd)(Cp)* + cyclo[CCHCHCHCH]*": 3, "Sc(cyclo[C(C(CH3)(NCH3)2)CHCHCHCH])(Cp)*": 1, "others": 1}, "formation_energy_eV": {"reaction": "Sc(solid) + 14 CH4(g) + 2 NH3(g) → Sc(cyclo[CCHCHCHCH])(Me-amd)(Cp)* + 22 H2(g)", "rev-vdW-DF2": 9.96, "r²SCAN+rVV10": 11.72, "optB88-vdW": 9.47, "RPBE": 15.13, "range": "5.66 eV, 49% of their mean size (2.25 eV without RPBE)", "signs": "agree"}, "in_rev-vdW-DF2": {"bonded": "Sc to 4 Sc and 1 Si; N to 1 Sc (×2); C to 1 Sc (×6); H to 1 Sc", "bonds_to_the_slab_Å": {"Sc1–Si(s)": [2.79], "Sc1–Sc(s)": [3.34, 3.44, 3.58, 3.7], "N6–Sc(s)": [2.25], "N12–Sc(s)": [2.25], "C25–Sc(s)": [2.65], "H26–Sc(s)": [2.24], "C27–Sc(s)": [2.4], "C28–Sc(s)": [2.51], "C30–Sc(s)": [2.64], "C32–Sc(s)": [2.65], "C34–Sc(s)": [2.48]}, "own_bonds_Å": {"Sc1–N6": 2.54, "C2–N6": 1.47, "Sc1–C7": 2.58, "N6–C7": 1.35, "C7–C8": 1.5, "Sc1–N12": 2.45, "C7–N12": 1.35, "N12–C13": 1.46, "Sc1–C17": 2.51, "Sc1–C19": 2.49, "C17–C19": 1.42, "Sc1–C21": 2.55, "C19–C21": 1.43, "Sc1–C23": 2.63, "C21–C23": 1.41, "Sc1–C25": 2.57, "C17–C25": 1.42, "C23–C25": 1.42, "Sc1–C27": 2.26, "C27–C28": 1.43, "C28–C30": 1.42, "C30–C32": 1.43, "C27–C34": 1.45, "C32–C34": 1.4}, "bader_charge_e": -1.32, "bader_charges_e": {"Sc1": 1.6, "C2": 0.31, "N6": -1.22, "C7": 0.89, "C8": 0.01, "N12": -1.23, "C13": 0.31, "C17": -0.14, "C19": -0.17, "C21": -0.11, "C23": -0.12, "C25": -0.28, "C27": -0.55, "C28": -0.15, "C30": -0.23, "C32": -0.13, "C34": -0.17}, "work_function_eV": {"clean": 2.94, "with_it": 2.89}, "d_band_centre_of_the_bonded_atoms_when_clean_eV": 1.38, "largest_move_of_a_slab_atom_Å": 0.46, "wavenumbers_cm-1": "53 62 67 71 91 103 113 127 141 150 158 162 172 185 191 201 217 240 251 253 280 298 301 308 316 339 341 417 480 515 582 586 592 597 627 728 743 758 769 775 798 802 821 824 830 833 860 867 907 940 972 981 1001 1012 1015 1021 1042 1053 1062 1067 1077 1102 1108 1122 1124 1140 1155 1234 1268 1323 1340 1352 1355 1362 1368 1388 1395 1399 1405 1413 1417 1420 1422 1445 1446 1468 1478 2857 2874 2883 2902 2924 2931 2947 2960 2972 3022 3067 3101 3111 3139 3149 3159 3161 3194", "poses_and_their_eV_above_it_on_the_structures_mesh": [["Sc to 4 Sc and 1 Si; N to 1 Sc (×2); C to 1 Sc (×6); H to 1 Sc", 0.0], ["Sc to 4 Sc and 1 Si; N to 1 Sc (×2); C to 1 Sc (×4); H to 1 Sc", 0.14], ["Sc to 4 Sc and 1 Si; N to 1 Sc; C to 1 Sc (×5); H to 1 Sc; C to 2 Sc", 0.16]], "structure_Å": "Sc1 0.00 0.00 2.37; C2 0.76 3.52 3.00; H3 1.30 3.10 3.87; H4 0.19 4.41 3.32; H5 1.52 3.89 2.29; N6 -0.08 2.54 2.32; C7 -1.24 2.19 2.93; C8 -1.63 2.82 4.24; H9 -0.77 2.97 4.90; H10 -2.37 2.22 4.78; H11 -2.08 3.81 4.05; N12 -2.05 1.34 2.27; C13 -3.35 1.06 2.88; H14 -3.28 0.55 3.86; H15 -3.92 0.39 2.21; H16 -3.96 1.97 2.99; C17 -1.72 -1.58 3.30; H18 -2.75 -1.45 3.01; C19 -1.04 -0.99 4.40; H20 -1.47 -0.30 5.13; C21 0.29 -1.50 4.42; H22 1.07 -1.22 5.12; C23 0.43 -2.40 3.36; H24 1.31 -2.99 3.10; C25 -0.79 -2.43 2.63; H26 -1.10 -3.22 1.93; C27 2.24 0.14 2.68; C28 3.09 1.27 2.48; H29 2.78 2.30 2.39; C30 4.45 0.87 2.37; H31 5.33 1.54 2.43; C32 4.49 -0.54 2.57; H33 5.39 -1.15 2.59; C34 3.17 -0.97 2.76; H35 2.91 -2.01 2.91; Si(s) 0.22 0.24 -0.40; Sc(s) 3.00 -0.16 0.42; Sc(s) -0.15 -2.41 0.07; Sc(s) 0.44 2.93 0.16; Sc(s) -2.46 0.85 0.11"}, "notes_on_the_results": {"doubts": ["It has a ring that lies on the slab, and holds its Sc by only one carbon, so it's well on the way to splitting."]}, "run_times": ["a search for a fragment's poses with the learned potential PET-MAD (123 atoms): 2,239 s on 16 vCPUs (Intel Xeon).", "relaxations with a learned potential, and not DFT (123 atoms): 54 s on one shared H100.", "rev-vdW-DF2 relaxation of a slab, 5 runs (88 to 123 atoms): 95 to 619 s each on 16 vCPUs (AMD EPYC, Intel Xeon).", "rev-vdW-DF2 single point on a slab, with a search for lower electronic states, 3 runs (88 to 123 atoms): 84 to 375 s each on 16 vCPUs (AMD EPYC, Intel Xeon).", "r²SCAN+rVV10 single point on a slab, with a search for lower electronic states, 2 runs (88 to 123 atoms): 126 to 445 s each on 16 vCPUs (AMD EPYC, Intel Xeon).", "optB88-vdW single point on a slab, with a search for lower electronic states, 2 runs (88 to 123 atoms): 36 to 48 s each on 16 vCPUs (AMD EPYC, Intel Xeon).", "RPBE single point on a slab, with a search for lower electronic states, 2 runs (88 to 123 atoms): 42 to 118 s each on 16 vCPUs (AMD EPYC, Intel Xeon).", "rev-vdW-DF2 force constants of an adsorbate by finite differences in the DFT code, 6 runs (123 atoms): 581 to 1,428 s each on 16 vCPUs (AMD EPYC, Intel Xeon)."]}